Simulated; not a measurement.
{"formula": "BaO2", "space_group": "I4/mmm", "property": "point defect", "of": {"defect": "N on O's site"}, "method": {"name": "r²SCAN supercell at one k-point, searched from several starting structures in PBEsol, relaxed in VASP, given its energies by single points in our DFT code, corrected for its size, and set against HSE06's band edges", "program": "VASP 6.6.1 for the supercells' structures, with our DFT code for their energies, our DFT code for the band edges and the permittivity, and pydefect 0.10.1 for the correction", "known_error": "Twenty-four acceptors' levels were 0.26 eV from measured ones on average, and mostly too deep; formation energies were 0.5 eV off for Schottky and Frenkel pairs, nearly all in halides, and a like calculation of neutral oxygen vacancies was 0.8 eV off. All those tests but the oxygen vacancies' had VASP's energies for the supercells, and not our DFT code's. The cells weren't relaxed again in our DFT code, which would usually change the energies only slightly. A capture's relaxation and emission peak are more sensitive to that."}, "notes": ["Charges from +3 to −1 were calculated, in a supercell of 48 atoms whose images lie 10.3 Å apart. There, at one mean-value k-point, away from Γ, VASP relaxed 17 defect structures with PBEsol, and then, with r²SCAN, the best at each charge that the defect held. A relaxation stops, often at its first step in the second functional, once it is predicted to gain under 4 meV more in the first or 8 meV in the second, and that gain is counted. One that runs out of steps may have up to 50 meV left. The size correction (after Kumagai and Oba) uses a static permittivity of 13.0 to 14.5 by axis.", "The remaining notes are on the crystal's structure and ground state.", "The gap in r²SCAN is typically 20 to 30% too narrow, by our tests."], "caution": "Some of these results are doubtful; see the notes after them.", "structure": {"cell": {"a": 3.81, "c": 6.858}, "sites": [["Ba", "2a", 0, 0, 0], ["O", "4e", 0, 0, 0.3921]], "relaxed_in": "r²SCAN", "starting_structure": "a measured one from the Crystallography Open Database"}, "values": {"host_band_gap_eV": 3.82, "stable_charges": [1, 0, -1], "transition_levels": [{"charges": "+1/0", "above_valence_band_eV": 1.25, "below_conduction_band_eV": 2.57}, {"charges": "0/-1", "above_valence_band_eV": 2.69, "below_conduction_band_eV": 1.13}], "formation_energy_with_fermi_level_at_valence_band_top_eV": {"+2": null, "+1": null, "0": 2.1, "-1": 4.8}, "formation_energy_with_fermi_level_in_mid_gap_eV": 2.1, "growth_for_these_energies": {"chemical_potentials_from_elements_at_0_K_eV": {"N": -1.03, "O": -0.74}, "in_equilibrium_with": ["N₂ gas at 1000 K and 1 bar", "solid BaO from the Materials Project"]}, "unpaired_electrons": {"+1": null, "0": 1, "-1": 0}, "capture_of_a_carrier": {"charge_before": -1, "captures": "hole", "zero_phonon_line_eV": 2.69, "relaxation_energy_eV": 1.11, "mean_phonon_energy_meV": 87, "huang_rhys_factor": 12.8, "classical_barrier_to_nonradiative_capture_eV": 0.56, "emission_peak_if_radiative_eV": 1.58, "emission_width_at_300_K_eV": 0.76}}, "ground_state": {"method": "r²SCAN", "program": "our DFT code", "energy_above_hull_meV_per_atom": 0, "magnetic_order": "none"}, "notes_on_the_results": {"notes": ["Aligned by the mean electrostatic potential, HSE06's valence-band top lies 0.83 eV below r²SCAN's, and its conduction-band bottom 0.38 eV above r²SCAN's, whose gap is 2.61 eV with the supercell's settings. Unless it is said below, a deep level stays put while those edges move, so its depth changes by that edge's shift.", "The formation energies and levels are from single points in our DFT code with r²SCAN, at the same k-point, on the structures that VASP relaxed: the perfect cell's and the defect's at charges of +3, +2, +1, 0 and −1. The elements' energies are our DFT code's too, as the chemical potentials are. The structures, the spins, the orbitals that decide which states count and the relaxation that follows a capture are VASP's. So are r²SCAN's own gap and band edges above, and the energy by which the perfect crystal traps a carrier, which therefore compares only roughly with the energies here.", "At a charge of −1, it has 2 O at 1.40 to 1.47 Å, where O had 1 O at 1.48 Å, and lies 0.4 Å off the site, and one O atom has moved 2.3 Å towards the defect's site. At a charge of 0, with one unpaired electron and 75% of the atoms' spin on one N and one O, it has 2 O at 1.32 to 1.38 Å, where O had 1 O at 1.48 Å, and lies 0.3 Å off the site, and one O atom has moved 2.3 Å towards the defect's site. At a charge of +1, it has 2 O at 1.26 to 1.30 Å, where O had 1 O at 1.48 Å, and one O atom has moved 2.3 Å towards the defect's site.", "By these energies the crystal can't form from O₂ at 1000 K and 1 bar (−1.10 eV for O), so the growth that needs the least of that gas is taken, whether or not it is the best.", "At a charge of −1 the defect can capture a hole from the valence-band top, which frees 2.69 eV. The atoms then move, by 3.0 amu^½ Å in mass-weighted distance, and give 1.11 eV to phonons, so the emission peaks at 1.58 eV. Of that relaxation, 0.45 eV is the correction for the cell's size, mostly for the ions' polarisation beyond it. The motion and its forces are only those within the cell. By the forces that set off that motion, the phonons' mean energy is 87 meV, and so the Huang–Rhys factor is 13. That makes the band 0.73 eV wide at half its height in the cold, and 0.76 eV at 300 K. The two states' parabolas cross 0.56 eV up, which is the classical barrier to capture without light. Any error in HSE06's gap passes into these energies. Stiff modes rule the phonons' mean energy, so the Huang–Rhys factor is a lower bound. The hole is taken from its band's edge, though by this method it first traps itself in this crystal, by 0.93 eV, which would lower the zero-phonon line by as much. In our tests in GaN, this method's emission peaks were 0.15 to 0.9 eV too low.", "Where this defect's charge is +2 or +1, an atom has left its site, or a carrier lies some way off, so the defect has no clear centre. The size correction's point charge is then put at whichever of several places, among the defect's parts, makes the correction largest. One point charge describes so extended a defect only roughly, so those energies and their levels are less sure.", "At a charge of +2, where it isn't stable, the last carriers may be the band's own, which only so small a cell holds near the defect. By this method, the last electron at a charge of −1 is bound hardly more deeply, if at all, than one that traps itself in the perfect crystal, which gains perhaps 1.59 eV with its self-interaction avoided. So it may belong or pass to the host, and that charge may not be stable. Only the nearest neighbours are listed, so longer bonds may be left out. HSE06 often makes so wide a gap too narrow, by a few tenths of an eV or, in the widest, by over 2 eV, so levels may lie further from one edge or both than is given, and one just inside the true gap may be missed. The edges' error also passes into the formation energies of charged states, and of those with a shallow or localised carrier.", "With two or more holes, this defect may have a lower structure than the search found, since the atoms around it can then bond or move in more ways than were tried. So the values that this is likeliest to change aren't given, and the others are for the structures that were found.", "The remaining notes are on the crystal's structure and ground state.", "Learned potentials relaxed some other structures of this formula and put them higher, and DFT didn't calculate them, so one may still be lower."]}, "run_times": {"this_property": ["Our DFT code, r²SCAN single point, 7 runs: from 3 s (3 atoms, 200 k-points) to 36 s (48 atoms, 1 k-point, spin-polarised) on 4 vCPUs (Intel Xeon), summing to 2.4 min.", "Our DFT code, HSE06 single point with band energies (3 atoms, 6×6×6 k-mesh, bands at 1 k-point): 5 s on 16 vCPUs (AMD EPYC).", "Our DFT code, r²SCAN single point with band energies (3 atoms, 432 k-points, bands at 4 k-points): 2 s on 4 vCPUs (AMD EPYC).", "Our DFT code, r²SCAN DFPT Γ-point phonons, permittivity and Born charges with their ground state (3 atoms, 7×7×7 k-mesh, 7×7×7 k-mesh for the density and further k-points of its own for the field's response): 7 s on 4 vCPUs (AMD EPYC).", "pydefect, finite-size charge corrections, 19 runs: 2 to 3 s each on 4 vCPUs (AMD EPYC), summing to 41 s.", "Its runs, timed or not, include those on the perfect crystal, and any on an element, but not those behind its hull of competing phases."]}}